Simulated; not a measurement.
{"formula": "RhPt3Ge2", "space_group": "Pmc2_1", "property": "orbital make-up of the electronic states", "method": {"name": "r²SCAN, with Löwdin's projections of the states", "program": "our DFT code", "known_error": "In our tests on 61 crystals, our DFT code and VASP agreed within 0.05 eV on a centre and 1 point on a share nine times in ten, but another choice of orbitals often changes a share by 10 to 60% of itself, and typically moves a centre by 0.1 eV, or by 0.3 for an early metal's d and 0.7 for a metal's p."}, "notes": ["Our DFT code projects the states on free atoms' orbitals, made orthogonal by Löwdin's method, and our own script averages over energy, so counts and shares are approximate.", "A shell's centre is the mean energy of the middle 80% of its filled states, over all its element's atoms, and its marks are the means around their 10% and 90% points. Its count includes its share of the bonds, so a formally empty shell has one too.", "Energies are from the Fermi level, and states are counted down to −12 eV, or −17 for Ge 4s and Ge 4p. A shell may have gaps between its marks, so its centre is a mean and needn't be a level. Weight in a distant band can pull a mark far out, and the centre too.", "Densities of states are of both spins, and are converged to about 5%, except beside narrow peaks and in dips. Those at the Fermi level are averaged over about 0.1 eV, so beside a steep edge they take in its tail.", "The rest of the states lies in shells that aren't named, such as most elements' outer s, or in no orbital, as between the atoms. Most metals' empty p shells aren't projected on, so their neighbours' counts and shares take in part of that weight.", "These states are calculated without spin–orbit coupling, which would split Pt 5d."], "values": {"filled_shells": {"Rh 4d": {"electrons_per_atom": 8.5, "centre_eV": -2.29, "lower_mark_eV": -5.1, "upper_mark_eV": -0.7}, "Pt 5d": {"electrons_per_atom": 9.0, "centre_eV": -3.82, "lower_mark_eV": -6.3, "upper_mark_eV": -1.5}, "Ge 4s": {"electrons_per_atom": 1.4, "centre_eV": -10.19, "lower_mark_eV": -11.7, "upper_mark_eV": -3.8}, "Ge 4p": {"electrons_per_atom": 2.7, "centre_eV": -5.12, "lower_mark_eV": -7.4, "upper_mark_eV": -1.6}}, "states_at_the_fermi_level_per_eV_per_atom": 0.25, "mean_states_per_eV_per_atom_in_ranges_from_the_fermi_level": {"−1.5 to 0 eV": 0.73, "−0.3 to 0 eV": 0.3, "0 to 0.3 eV": 0.24, "0 to 1.5 eV": 0.32}, "shares_at_the_fermi_level_percent": {"Pt 5d": 35, "Rh 4d": 34, "Ge 4p": 20, "Ge 4s": 4, "the rest": 7}, "states_at_the_fermi_level_per_eV_per_atom_of_its_element": {"Rh 4d": 0.51, "Pt 5d": 0.17, "Ge 4s": 0.03, "Ge 4p": 0.14}}, "structure": {"cell": {"a": 3.96, "b": 7.695, "c": 5.947}, "sites": [["Rh", "2a", 0, 0.0726, 0], ["Pt", "2a", 0, 0.3263, 0.3882], ["Pt", "2b", 0.5, 0.1799, 0.6746], ["Pt", "2b", 0.5, 0.4181, 0.0694], ["Ge", "2a", 0, 0.3587, 0.8069], ["Ge", "2b", 0.5, 0.1285, 0.2643]], "relaxed_in": "r²SCAN", "starting_structure": "a calculated one from the Alexandria database"}, "ground_state": {"method": "r²SCAN", "program": "our DFT code", "energy_above_hull_meV_per_atom": 69, "magnetic_order": "none"}, "notes_on_the_results": {"notes": ["Within 1.5 eV of the Fermi level the density of states, per eV and atom and averaged over about 0.1 eV, is highest (1.25) at −1.35 eV. Within 1.5 eV of the Fermi level it is lowest (0.21) at +0.40 eV."]}, "run_times": {"this_property": ["Our DFT code, r²SCAN single point with density of states (12 atoms, 270 k-points, 1,683-point k-mesh for the density of states): 63 s on 16 vCPUs (AMD EPYC)."]}}